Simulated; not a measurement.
{"formula": "PrV2O6(IO3)", "space_group": "Pbcm", "property": "phonon spectrum", "method": {"name": "harmonic phonons by finite displacements in r²SCAN", "program": "Our DFT code for the forces and phonopy 4.13 for the interpolation, with our own scripts for the force constants and sums", "known_error": "In our tests of r²SCAN on insulators without moments, the highest optical frequency at Γ, without any longitudinal shift, was typically 1.3% from the measured one (91 crystals) and the entropy at 298 K 1.2% (62), with nine in ten within about 6 and 4%, but one soft polar mode was 30% too low."}, "notes": ["The force constants are from frozen waves at 8 distinct wavevectors, on a superlattice that is at least 14 Å across.", "The LO–TO splitting is from Born charges and ε∞ found by perturbation theory in our DFT code with r²SCAN.", "The sums over the modes are given whether or not the crystal survives to each temperature, and leave out anharmonicity and thermal expansion.", "The sums also lack the part of the 4f electrons that are held in the core.", "An instability between the calculated wavevectors could be missed, as could a weak one to a uniform strain.", "The Debye temperature is that of a Debye spectrum with the same mean frequency, and can lie far from the usual one, which rests on the sound waves.", "The dispersion's lines are in the reciprocal axes of the conventional cell, and run from Γ up to the wave that doubles the primitive cell. A point with * is interpolated, which is least sure for the lowest branches, and can make a real mode imaginary. At ζ = 0 the longitudinal modes have their shift for that direction. Only the lowest and the highest modes are listed, and … stands for the rest.", "Wavevectors q are in the reciprocal axes of the conventional cell.", "Our tests of these vibrations against measurement had no crystal with a partly filled 4f shell in the core.", "The values leave out spin–orbit coupling.", "The remaining notes are on the crystal's structure and ground state.", "Pr is calculated as trivalent, with its 4f electrons held in the core, so their moment and levels are left out. Its PAW file is pslibrary's, regenerated with an added f projector that was set by agreement with VASP.", "Pr's filled 4f level can really lie above the anions' bands, and narrow the gap greatly.", "The gap in r²SCAN is usually too narrow, unless a real 4f level lies inside it.", "The ground state's values with spin–orbit coupling are our DFT code's without it, plus the changes that VASP finds in r²SCAN, since our DFT code can't add it with our PAW files that hold 4f electrons in the core."], "structure": {"cell": {"a": 7.063, "b": 14.537, "c": 7.247}, "sites": [["Pr", "4d", 0.149, 0.0481, 0.25], ["V", "4c", 0.4667, 0.25, 0], ["V", "4d", 0.181, 0.7716, 0.25], ["I", "4d", 0.2969, 0.4438, 0.25], ["O", "4c", 0.7402, 0.25, 0], ["O", "4d", 0.0114, 0.695, 0.25], ["O", "4d", 0.0843, 0.8746, 0.25], ["O", "4d", 0.4668, 0.7782, 0.25], ["O", "4d", 0.4763, 0.9982, 0.25], ["O", "8e", 0.1746, 0.51, 0.0712], ["O", "8e", 0.3337, 0.1587, 0.0435]], "relaxed_in": "r²SCAN", "starting_structure": "a measured one from the Crystallography Open Database"}, "values": {"has_imaginary_modes": false, "highest_frequency_cm-1": 1024, "optical_frequencies_at_gamma_cm-1": [45, 52, 54, 59, 64, 70, 83, 84, 84, 84, 86, 87, 100, 101, 101, 102, 113, 114, 115, 117, 125, 131, 134, 135, 138, 141, 142, 148, 149, 150, 150, 153, 155, 158, 162, 162, 165, 167, 167, 174, 174, 176, 177, 179, 180, 183, 184, 185, 188, 188, 196, 199, 202, 209, 210, 216, 221, 236, 242, 244, 244, 245, 246, 253, 261, 261, 264, 264, 269, 269, 273, 273, 276, 279, 280, 281, 281, 286, 287, 289, 291, 324, 326, 331, 334, 335, 337, 337, 342, 348, 353, 353, 361, 375, 376, 377, 379, 395, 395, 406, 411, 416, 417, 441, 445, 445, 455, 455, 455, 461, 475, 478, 481, 515, 515, 530, 530, 630, 631, 694, 694, 704, 708, 719, 721, 722, 728, 743, 750, 763, 763, 771, 777, 834, 848, 849, 857, 865, 866, 881, 889, 894, 900, 902, 902, 907, 920, 927, 936, 960, 987, 989, 1024], "frequencies_at_zone_boundary_cm-1": {"q = (0, 1/2, 0)": [27, 27, 30, 30, 55, 55, 66, 66, 69, 69, 83, 83, 86, 86, 97, 97, 101, 101, 109, 109, 114, 114, 123, 123, 126, 126, 138, 138, 142, 142, 145, 145, 151, 151, 159, 159, 160, 160, 161, 161, 168, 168, 175, 175, 177, 177, 179, 179, 186, 186, 187, 187, 200, 200, 205, 205, 209, 209, 223, 223, 239, 239, 243, 243, 248, 248, 254, 254, 264, 264, 267, 267, 272, 272, 276, 276, 278, 278, 284, 284, 285, 285, 290, 290, 325, 325, 333, 333, 335, 335, 342, 342, 349, 349, 360, 360, 376, 376, 377, 377, 395, 395, 411, 411, 417, 417, 442, 442, 451, 451, 455, 455, 475, 475, 481, 481, 515, 515, 530, 530, 630, 630, 694, 694, 706, 706, 723, 723, 723, 723, 747, 747, 765, 765, 774, 774, 848, 848, 853, 853, 866, 866, 885, 885, 899, 899, 902, 902, 916, 916, 941, 941, 988, 988, 1023, 1023], "q = (1/2, 0, 0)": [40, 46, 53, 57, 60, 65, 66, 68, 74, 77, 88, 89, 90, 90, 95, 97, 98, 106, 110, 117, 118, 122, 128, 131, 134, 137, 139, 140, 141, 142, 144, 145, 147, 147, 150, 152, 152, 157, 159, 159, 163, 166, 168, 172, 176, 177, 178, 178, 179, 181, 186, 190, 191, 191, 211, 214, 216, 219, 232, 233, 236, 239, 240, 241, 243, 243, 251, 253, 253, 254, 261, 263, 270, 273, 275, 276, 277, 280, 281, 281, 298, 299, 308, 309, 314, 316, 327, 333, 336, 340, 343, 345, 353, 354, 356, 356, 365, 366, 381, 383, 396, 396, 400, 405, 414, 415, 428, 431, 448, 452, 456, 456, 460, 465, 479, 487, 512, 513, 538, 539, 650, 653, 694, 694, 706, 709, 720, 721, 724, 731, 742, 746, 748, 758, 785, 792, 834, 845, 848, 848, 865, 866, 885, 900, 901, 902, 902, 906, 920, 936, 948, 961, 966, 990, 991, 997], "q = (1/2, 1/2, 0)": [51, 51, 57, 57, 62, 62, 65, 65, 72, 72, 86, 86, 94, 94, 101, 101, 104, 104, 108, 108, 113, 113, 130, 130, 136, 136, 137, 137, 141, 141, 145, 145, 148, 148, 152, 152, 155, 155, 160, 160, 163, 163, 173, 173, 176, 176, 178, 178, 178, 178, 190, 190, 193, 193, 207, 207, 220, 220, 234, 234, 236, 236, 240, 240, 242, 242, 252, 252, 253, 253, 262, 262, 274, 274, 275, 275, 278, 278, 281, 281, 299, 299, 308, 308, 315, 315, 331, 331, 340, 340, 343, 343, 353, 353, 356, 356, 366, 366, 382, 382, 396, 396, 403, 403, 414, 414, 429, 429, 451, 451, 456, 456, 461, 461, 484, 484, 513, 513, 539, 539, 652, 652, 694, 694, 707, 707, 722, 722, 725, 725, 746, 746, 751, 751, 789, 789, 842, 842, 847, 847, 866, 866, 893, 893, 902, 902, 902, 902, 927, 927, 953, 953, 982, 982, 994, 994], "q = (0, 0, 1/2)": [55, 55, 57, 57, 71, 71, 79, 79, 92, 92, 103, 103, 112, 112, 112, 112, 115, 115, 115, 115, 120, 120, 123, 123, 128, 128, 132, 132, 134, 134, 135, 135, 141, 141, 145, 145, 162, 162, 164, 164, 167, 167, 167, 167, 170, 170, 172, 172, 183, 183, 185, 185, 199, 199, 200, 200, 223, 223, 227, 227, 239, 239, 240, 240, 255, 255, 260, 260, 276, 276, 280, 280, 286, 286, 293, 293, 297, 297, 302, 302, 305, 305, 306, 306, 323, 323, 324, 324, 338, 338, 339, 339, 350, 350, 354, 354, 362, 362, 367, 367, 390, 390, 392, 392, 423, 423, 431, 431, 455, 455, 456, 456, 491, 491, 492, 492, 550, 550, 554, 554, 653, 653, 660, 660, 726, 726, 737, 737, 742, 742, 762, 762, 766, 766, 772, 772, 838, 838, 853, 853, 876, 876, 884, 884, 898, 898, 901, 901, 917, 917, 946, 946, 971, 971, 977, 977], "q = (0, 1/2, 1/2)": [56, 56, 56, 56, 76, 76, 76, 76, 100, 100, 100, 100, 105, 105, 105, 105, 118, 118, 118, 118, 123, 123, 123, 123, 128, 128, 128, 128, 133, 133, 133, 133, 148, 148, 148, 148, 156, 156, 156, 156, 168, 168, 168, 168, 171, 171, 171, 171, 185, 185, 185, 185, 201, 201, 201, 201, 224, 224, 224, 224, 240, 240, 240, 240, 258, 258, 258, 258, 278, 278, 278, 278, 288, 288, 288, 288, 301, 301, 301, 301, 305, 305, 305, 305, 323, 323, 323, 323, 338, 338, 338, 338, 352, 352, 352, 352, 365, 365, 365, 365, 392, 392, 392, 392, 427, 427, 427, 427, 455, 455, 455, 455, 491, 491, 491, 491, 552, 552, 552, 552, 657, 657, 657, 657, 734, 734, 734, 734, 744, 744, 744, 744, 769, 769, 769, 769, 847, 847, 847, 847, 879, 879, 879, 879, 900, 900, 900, 900, 935, 935, 935, 935, 973, 973, 973, 973], "q = (1/2, 0, 1/2)": [59, 59, 59, 59, 78, 78, 86, 86, 97, 97, 100, 100, 103, 103, 106, 106, 114, 114, 115, 115, 116, 116, 121, 121, 128, 128, 131, 131, 137, 137, 139, 139, 143, 143, 144, 144, 151, 151, 153, 153, 159, 159, 169, 169, 170, 170, 177, 177, 180, 180, 186, 186, 198, 198, 200, 200, 235, 235, 239, 239, 243, 243, 244, 244, 263, 263, 266, 266, 278, 278, 281, 281, 290, 290, 295, 295, 301, 301, 303, 303, 307, 307, 309, 309, 311, 311, 314, 314, 332, 332, 334, 334, 342, 342, 349, 349, 364, 364, 364, 364, 388, 388, 390, 390, 421, 421, 427, 427, 451, 451, 455, 455, 496, 496, 496, 496, 544, 544, 545, 545, 635, 635, 635, 635, 721, 721, 724, 724, 749, 749, 756, 756, 771, 771, 783, 783, 837, 837, 850, 850, 878, 878, 891, 891, 907, 907, 908, 908, 930, 930, 951, 951, 970, 970, 971, 971], "q = (1/2, 1/2, 1/2)": [62, 62, 62, 62, 81, 81, 81, 81, 102, 102, 102, 102, 106, 106, 106, 106, 110, 110, 110, 110, 117, 117, 117, 117, 131, 131, 131, 131, 136, 136, 136, 136, 144, 144, 144, 144, 153, 153, 153, 153, 163, 163, 163, 163, 175, 175, 175, 175, 184, 184, 184, 184, 198, 198, 198, 198, 236, 236, 236, 236, 244, 244, 244, 244, 264, 264, 264, 264, 280, 280, 280, 280, 292, 292, 292, 292, 302, 302, 302, 302, 308, 308, 308, 308, 313, 313, 313, 313, 333, 333, 333, 333, 345, 345, 345, 345, 364, 364, 364, 364, 389, 389, 389, 389, 424, 424, 424, 424, 453, 453, 453, 453, 496, 496, 496, 496, 544, 544, 544, 544, 635, 635, 635, 635, 722, 722, 722, 722, 752, 752, 752, 752, 776, 776, 776, 776, 844, 844, 844, 844, 883, 883, 883, 883, 907, 907, 907, 907, 942, 942, 942, 942, 971, 971, 971, 971]}, "dispersion_cm-1": {"(ζ, 0, 0)": {"ζ = 0": [0, 0, 0, 45, 52, 54, 59, 64, 70, 83, 84, 84, 86, 86, 87, 100, 101, "…", 960, 966, 989, 995, 1024], "ζ = 1/4*": [26, 31, 57, 57, 58, 59, 60, 61, 77, 80, 81, 82, 83, 86, 99, "…", 961, 966, 989, 994, 1010], "ζ = 1/2": [40, 46, 53, 57, 60, 65, 66, 68, 74, 77, 88, 89, 90, 90, 95, "…", 961, 965, 990, 991, 997]}, "(0, ζ, 0)": {"ζ = 0": [0, 0, 0, 46, 52, 54, 59, 64, 70, 83, 84, 84, 86, 87, 88, 100, 101, "…", 943, 987, 989, 1022, 1024], "ζ = 1/4*": [14, 15, 29, 40, 42, 60, 64, 66, 69, 75, 84, 84, 87, 88, 92, "…", 943, 987, 989, 1022, 1024], "ζ = 1/2": [27, 27, 30, 30, 55, 55, 65, 65, 69, 69, 83, 83, 86, 86, 97, 97, 101, 101, 109, 109, 114, 114, 123, 123, 126, 126, 138, 138, 142, 142, "…", 902, 902, 916, 916, 941, 941, 988, 988, 1023, 1023]}, "(0, 0, ζ)": {"ζ = 0": [0, 0, 0, 45, 52, 54, 59, 64, 71, 83, 84, 84, 84, 86, 87, 100, 101, "…", 936, 960, 987, 989, 1024], "ζ = 1/4*": [30, 34, 54, 60, 62, 67, 71, 81, 83, 87, 87, 92, 93, 97, 98, "…", 941, 962, 981, 983, 1003], "ζ = 1/2": [55, 55, 57, 57, 71, 71, 79, 79, 92, 92, 103, 103, 112, 112, 112, 112, 115, 115, 115, 115, 120, 120, 123, 123, 128, 128, 132, 132, 134, 134, 135, 135, "…", 901, 901, 917, 917, 946, 946, 971, 971, 977, 977]}}, "density_of_states": {"bin_width_cm-1": 100, "percent_of_modes": [9, 26, 17, 14, 8, 3, 2, 8, 5, 7, 0]}, "mean_frequency_cm-1": 380, "mean_frequency_by_element_cm-1": {"Pr": 133, "V": 387, "I": 204, "O": 426}, "debye_temperature_of_the_mean_frequency_K": 730, "widest_gap_cm-1": 42, "branch_groups": [{"branches": 136, "range_cm-1": [0, 792], "kinetic_energy_percent": {"O": 68, "V": 15}}, {"branches": 4, "range_cm-1": [834, 859], "kinetic_energy_percent": {"O": 88}}, {"branches": 16, "range_cm-1": [865, 1024], "kinetic_energy_percent": {"O": 77, "V": 23}}], "zero_point_energy_meV_per_atom": 70.7, "vibrational_free_energy_meV_per_atom": {"50 K": 70, "100 K": 69, "200 K": 58, "298 K": 40, "600 K": -49, "1000 K": -223}, "vibrational_entropy_J_per_K_mol_atoms": {"50 K": 1.6, "100 K": 5.8, "200 K": 14.1, "298 K": 20.8, "600 K": 35.4, "1000 K": 47.4}, "isochoric_heat_capacity_J_per_K_mol_atoms": {"50 K": 3.5, "100 K": 8.8, "200 K": 15.1, "298 K": 18.5, "600 K": 22.7, "1000 K": 24.1}, "isochoric_specific_heat_at_298_K_J_per_g_K": 0.469, "mean_on_site_force_constant_N_per_m": {"Pr": 181, "V": 672, "I": 634, "O": 241}, "rms_displacement_along_one_axis_at_298_K_Å": {"Pr": 0.076, "V": 0.074, "I": 0.08, "O": 0.11}, "rms_displacement_along_one_axis_at_0_K_Å": {"Pr": 0.033, "V": 0.038, "I": 0.034, "O": 0.064}, "rms_displacement_by_axis_at_298_K_Å": {"Pr": {"a": 0.078, "b": 0.078, "c": 0.073}, "V": {"a": 0.073, "b": 0.077, "c": 0.071}, "I": {"a": 0.075, "b": 0.091, "c": 0.074}, "O": {"a": 0.107, "b": 0.12, "c": 0.103}}}, "ground_state": {"method": "r²SCAN", "program": "our DFT code", "energy_above_hull_meV_per_atom": 0, "magnetic_order_without_4f_moments": "none"}, "notes_on_the_results": {"notes": ["The optical frequencies at Γ are without the shift of the longitudinal modes, which takes none above the highest.", "The zone's boundary is listed only where a wave doubles the cell. The softest mode there has 29% of its kinetic energy on Pr, 28% on O, 26% on I and 18% on V, and moves the atoms mostly along a. O moves furthest."]}, "run_times": {"this_property": ["Our DFT code, r²SCAN single point, 199 runs: from 36 s (52 atoms, 32 k-points) to 5.9 min (104 atoms, 16 k-points) on 16 vCPUs (Intel Xeon), summing to 5.8 h.", "Our DFT code, r²SCAN DFPT permittivity and Born charges with their ground state (52 atoms, 24 k-points, 96-point k-mesh for the field's response in a reduced basis): 22 min on 16 vCPUs (Intel Xeon).", "phonopy, phonon spectrum and thermal properties from given force constants (52 atoms): 11 s on 4 vCPUs (AMD EPYC).", "phonopy, phonon density of states from given force constants (52 atoms): 4 s on 4 vCPUs (AMD EPYC).", "phonopy, phonon dispersion from given force constants (52 atoms): 2 s on 4 vCPUs (AMD EPYC).", "Together these used 99 vCPU-hours."]}}